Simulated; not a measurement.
{"formula": "LiTlNpCl5", "space_group": "C2/c", "property": "relaxed structure and formation energy", "method": {"name": "r²SCAN+rVV10", "program": "dft", "known_error": "On compounds of Pa to Cm in our tests, with or without rVV10, it missed over 50 measured formation enthalpies by 0.07 to 0.08 eV per atom and 147 volumes by 2.2% on average."}, "notes": ["A learned potential took the relaxation's first steps, and DFT finished it. No distortion of lower symmetry was looked for, except any that an order of spins or orbitals brings, so the crystal may be unstable against one.", "The values with spin–orbit coupling rest on a further run, with no atom moved and the spins started along c. All the others leave it out. With Pa to Cm we haven't tested the coupling's effect on the formation energy against measurement, and it can differ much between functionals and between programs.", "The hull is built from a list of measured and predicted phases of these elements, in the same method. Most of those were relaxed by a learned potential and then loosely by DFT, which in a few left the potential's cell as it was.", "In our tests the cohesive energies of Th to Cm missed by up to 1 eV per atom.", "Without spin–orbit coupling, which lowers free atoms of Tl, Pb, Bi and Po, the cohesive energy is too high.", "A label such as Cl1 counts that element's sites, in the structure's order.", "The formation energy is relative to bcc Li, hcp Tl, α-Np and Cl₂ molecules.", "Our list of phases has no other structure of this formula, so none was compared.", "A partly filled 5f shell has several states in r²SCAN, and a calculation can end in one that is up to 0.1 eV per atom above the lowest, with another gap and another ranking of the magnetic orders.", "The moments on neptunium are the spins alone, without the orbital moment, which opposes the spin and is usually as large or larger. The real moments on neptunium, and their order, may be quite different, or they may vanish.", "Neptunium has no stable isotope, so this crystal is radioactive.", "With spin–orbit coupling a gap in r²SCAN+rVV10 is usually too narrow, so it needn't be nearer the real one than the gap without.", "r²SCAN+rVV10 can choose the wrong magnetic order, or give one to a crystal that really has none."], "caution": "Some of these results are doubtful; see the notes after them.", "values": {"formation_energy_eV_per_atom": -2.021, "energy_above_hull_meV_per_atom": 80, "cohesive_energy_eV_per_atom": 3.95, "band_gap_eV": 1.87, "gap_is_direct": false, "least_direct_gap_eV": 1.89, "density_g_per_cm3": 4.41, "volume_Å3_per_atom": 29.46, "magnetic_order": "antiferromagnetic", "kind_of_order_is_decided_in_this_method": false, "net_moment_μB_per_formula_unit": 0.0, "formation_energy_with_spin_orbit_eV_per_atom": -1.968, "band_gap_with_spin_orbit_eV": 1.72, "dimensions_of_bonding": 3, "is_polar": false, "nearest_neighbours_Å": {"Li–Cl": 2.34, "Np–Cl": 2.73, "Tl–Cl": 3.13}, "neighbours": {"Li": "4 Cl (2 at 2.34 and 2 at 2.41 Å) [LiCl₄ tetrahedron, angles 102 to 118°]", "Tl": "5 Cl (2 at 3.13, 1 at 3.18 and 2 at 3.21 Å) [2 more Cl at 3.83 Å]", "Np": "6 Cl (4 at 2.73 and 2 at 2.75 Å) [NpCl₆ octahedron, angles 82 to 98°]", "Cl1": "2 Np at 2.73 Å (125° apart) and 1 Tl at 3.18 Å", "Cl2": "1 Li at 2.34 Å, 1 Np at 2.73 Å and 1 Tl at 3.13 Å", "Cl3": "1 Li at 2.41 Å, 1 Np at 2.75 Å and 1 Tl at 3.21 Å"}, "shortest_distances_of_other_pairs_Å": {"Li–Tl": 3.86}, "lowest_mixture_of_other_formulas": [{"formula": "NpCl3", "space_group": "P6_3/m", "share_of_atoms": 0.5, "formation_energy_eV_per_atom": -2.533, "structure_is_from": "the Materials Project"}, {"formula": "LiCl", "space_group": "Fm-3m", "share_of_atoms": 0.25, "formation_energy_eV_per_atom": -2.126, "structure_is_from": "the Materials Project"}, {"formula": "TlCl", "space_group": "Pm-3m", "share_of_atoms": 0.25, "formation_energy_eV_per_atom": -1.214, "structure_is_from": "the Materials Project"}], "energy_above_that_mixture_meV_per_atom": 80}, "structure": {"cell": {"a": 8.526, "b": 12.101, "c": 9.698, "beta": 109.55}, "sites": [["Li", "4e", 0, 0.3141, 0.25], ["Tl", "4e", 0, 0.6331, 0.25], ["Np", "4a", 0, 0, 0], ["Cl", "4e", 0, 0.8956, 0.25], ["Cl", "8f", 0.1234, 0.1987, 0.1221], ["Cl", "8f", 0.1801, 0.4251, 0.4446]], "relaxed_in": "r²SCAN+rVV10", "before_relaxation": {"source": "a calculated one from the Alexandria database", "space_group": "C2/c", "cell": {"a": 9.027, "b": 12.213, "c": 10.257, "beta": 114.26}, "sites": [["Li", "4e", 0, 0.3096, 0.25], ["Tl", "4e", 0, 0.646, 0.25], ["Np", "4a", 0, 0, 0], ["Cl", "4e", 0, 0.9193, 0.25], ["Cl", "8f", 0.1119, 0.2, 0.1189], ["Cl", "8f", 0.1865, 0.4339, 0.4252]]}}, "notes_on_the_results": {"notes": ["The lowest orders that were compared lie within 1 meV per magnetic atom of each other, so in this method the crystal would order only below about 10 K, if at all, unless other pairs of spins couple more strongly.", "Through its 4 Cl, Li shares an edge with 1 Tl, and corners with 2 Tl and 4 Np. Through its 5 Cl, Tl shares edges with 1 Li and 2 Np, and corners with 2 Li and 2 Np. Through its 6 Cl, Np shares edges with 2 Tl, and corners with 4 Li, 2 Tl and 2 Np (Np–Cl–Np 125°).", "The magnetic order is undecided, since the lowest states are too close to rank with confidence.", "The gap depends on the order: in r²SCAN+rVV10 and on the same k-points, another state, with a net moment of 4.0 μB per formula unit, has a gap that is 0.10 eV narrower.", "The least direct gap lies at the zone-boundary point k = (0, 0, 0.5). r²SCAN puts the filled 5f levels of neptunium too high and the empty ones too low, so the real gap may be much wider than r²SCAN's, as it was by 1.5 to 2 eV in our tests of three dioxides. Here k is in the reciprocal axes of the conventional cell."]}, "run_times": {"relaxation_and_ground_state": ["The learned potential PET-OMat, first guess at the structure, which DFT may not use (16 atoms): 12 s on 4 vCPUs (Intel Xeon).", "r²SCAN+rVV10 single point, 12 runs (spin-polarised): from 32 s (16 atoms, 45 k-points, light settings) to 4.2 min (32 atoms, 9 k-points, light settings) on 16 vCPUs (Intel Xeon), summing to 18 min.", "r²SCAN+rVV10 single point, 4 runs (16 atoms, spin-polarised, light settings): from 1.8 min (18 k-points) to 3.9 min (16 k-points) on 4 vCPUs (Intel Xeon), summing to 11 min.", "r²SCAN+rVV10 relaxation, with its SCF unconverged, 2 runs (16 atoms, spin-polarised): 6.1 min (100 k-points) and 14 min (3×3×3 k-mesh, 5 steps) on 16 vCPUs (Intel Xeon).", "r²SCAN+rVV10 relaxation, 3 runs (16 atoms, spin-polarised): from 2.6 min (3×3×3 k-mesh, 2 steps) to 31 min (3×3×3 k-mesh, 16 steps) on 16 vCPUs (Intel Xeon), summing to 36 min.", "r²SCAN+rVV10 relaxation (16 atoms, 100 k-points, spin-polarised, 2 steps): 9.1 min on 32 vCPUs (Intel Xeon).", "r²SCAN+rVV10 single point with band energies, 3 runs (16 atoms, spin-polarised): from 3.4 min (16 k-points, bands at 18 k-points) to 13 min (100 k-points, bands at 98 k-points) on 16 vCPUs (Intel Xeon), summing to 27 min.", "r²SCAN+rVV10+SOC single point with band energies, 2 runs (16 atoms, 16 k-points): 5.7 min (bands at 18 k-points) and 19 min (with a search for the band edges over many further k-points) on 16 vCPUs (Intel Xeon).", "Together these used 39 vCPU-hours."]}}